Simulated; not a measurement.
{"formula": "SrPb2US6", "space_group": "R3", "property": "electric field gradients and quadrupole couplings", "method": {"name": "r²SCAN+rVV10", "program": "dft", "known_error": "In our tests on 74 crystals, 83 quadrupole couplings of various elements lay typically 10% from the measured ones, and within 25% four times in five, though small ones can be far off."}, "notes": ["The gradients are for atoms at rest. Vzz is the tensor's principal value of largest size. A coupling is the size of eQVzz/h, for the isotope's tabulated quadrupole moment Q (Stone, IAEA, INDC(NDS)-0833, 2021). A site's number counts its element's sites in the structure's order. The gradients are calculated with harder PAW data than usual, which can change the gradients at elements other than U by about a tenth.", "Spin–orbit coupling is left out, which can move the gradients at and beside Pb and U. In our tests it moved some heavy elements' by next to nothing, and Bi's in Bi₂Se₃ by over half.", "The remaining notes are on the crystal's structure and ground state.", "The ground state's two gaps alone don't show whether spin–orbit coupling has inverted the bands.", "Without spin–orbit coupling, the gap in r²SCAN+rVV10 of a compound of Pb, Bi or Po can be far wider than the real one, as it is in PbTe and Bi₂Te₃.", "With spin–orbit coupling a gap in r²SCAN+rVV10 is usually too narrow, unless the bands are inverted, so it needn't be nearer the real one than the gap without."], "caution": "Some of these results are doubtful; see the notes after them.", "structure": {"cell": {"a": 7.23, "c": 18.391}, "sites": [["Sr", "3a", 0, 0, 0], ["Pb", "3a", 0, 0, 0.2053], ["Pb", "3a", 0, 0, 0.7161], ["U", "3a", 0, 0, 0.5106], ["S", "9b", 0.0037, 0.7241, 0.5982], ["S", "9b", 0.0605, 0.3479, 0.1035]], "relaxed_in": "r²SCAN+rVV10", "starting_structure": "a calculated one from the Alexandria database"}, "values": {"sites": {"Sr": {"Vzz_1e21_V_per_m2": 2.54, "asymmetry": 0.0, "isotope": "87Sr", "quadrupole_coupling_size_MHz": 18.7, "highest_NQR_line_MHz": 3.12}, "Pb1": {"Vzz_1e21_V_per_m2": -2.6, "asymmetry": 0.0}, "Pb2": {"Vzz_1e21_V_per_m2": 2.38, "asymmetry": 0.0}, "U": {"Vzz_1e21_V_per_m2": 2.34, "asymmetry": 0.0, "Vzz_axis": "along c"}, "S1": {"Vzz_1e21_V_per_m2": 4.05, "asymmetry": 0.67, "isotope": "33S", "quadrupole_coupling_size_MHz": 6.8, "highest_NQR_line_MHz": 3.64}, "S2": {"Vzz_1e21_V_per_m2": -2.93, "asymmetry": 0.96, "isotope": "33S", "quadrupole_coupling_size_MHz": 4.91, "highest_NQR_line_MHz": 2.81}}}, "ground_state": {"method": "r²SCAN+rVV10", "program": "dft", "energy_above_hull_meV_per_atom": 87, "magnetic_order": "none"}, "notes_on_the_results": {"notes": ["Where the asymmetry is near 1, Vzz's sign and axis say little."]}, "run_times": {"this_property": ["r²SCAN+rVV10 single point with electric field gradients (10 atoms, 5×5×5 k-mesh, 800 eV cutoff): 4.6 min on 4 vCPUs (Intel Xeon)."]}}